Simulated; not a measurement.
{"formula": "NbMnFeGa", "space_group": "F-43m", "property": "optical response and colour of a metal", "method": {"name": "r²SCAN", "program": "dft", "known_error": "In our tests on 21 metals, its reflectance near 633 nm missed the measured one by 4 percentage points in the median, but by 19 to 28 in copper, TiN and AuAl₂, and in an earlier test by 38 in VN."}, "notes": ["The spectrum is that of independent particles, without local fields or spin–orbit coupling. The free electrons' damping isn't calculated, but taken as 0.1 eV. The transitions between bands are smeared by 0.1 eV, and their lifetimes, which would smooth peaks and dips, are left out.", "A reflectance is a flat surface's at normal incidence, and the colour is that of its mirror reflection in daylight. They and ε are means over polarisations. The film is free-standing and has that mean ε, and the sunlight is AM1.5G. The sphere is far smaller than the wavelength, and a value for a range is a mean over photon energy. The dip is the lowest clear local minimum from 390 to 750 nm, and its place is only rough.", "These are the figures of the magnetic order that is given, and can change much with that order. The plasma energy and colour can be far off if the moments are false.", "The lowest plasmon is taken as the first energy at which ε₁ rises through zero with an ε₂ under 2, or under 5 if that zero is sharp. The strongest peak of energy loss can lie far higher. Over 8 eV ε₁ often grazes zero, so the plasmon can be many eV wide, and another zero could have counted. Its energy hasn't been tested against measurement.", "The remaining notes are on the crystal's structure and ground state.", "r²SCAN puts the magnetic metals Cr, Fe and Co too low in energy beside many of their compounds, so one that has been made can seem unstable, most of all where that element is among its competing phases.", "r²SCAN can give a metal moments that are too large, or that the real one lacks, and can choose the wrong order."], "values": {"unscreened_plasma_energy_of_free_electrons_eV": 2.91, "lowest_plasmon_eV": 17.17, "interband_onset_eV": null, "reflectance_percent": {"450 nm": 53, "550 nm": 51, "633 nm": 48, "650 nm": 48}, "permittivity_at_633_nm": {"ε1": 12, "ε2": 20}, "dip_in_reflectance": {"wavelength_nm": 720, "reflectance_percent": 48}, "interband_ε2": {"0.5 eV": 55, "0.75 eV": 44, "1 eV": 35, "1.25 eV": 25, "1.5 eV": 20, "2 eV": 20, "3 eV": 18, "5 eV": 12}, "colour_CIELAB": {"L*": 77, "a*": -2, "b*": -1, "C*": 2}, "sunlight_absorbed_by_an_opaque_piece_percent": 46, "daylight_through_a_10_nm_film_percent": 19, "absorption_of_a_small_sphere_in_water_um2_per_um3": {"400 to 700 nm": 10, "700 to 1350 nm": 5.2}, "mean_interband_ε2_from_800_to_2500_nm": 35}, "structure": {"cell": {"a": 6.123}, "sites": [["Nb", "4a", 0, 0, 0], ["Mn", "4c", 0.25, 0.25, 0.25], ["Fe", "4d", 0.75, 0.75, 0.75], ["Ga", "4b", 0.5, 0.5, 0.5]], "relaxed_in": "r²SCAN", "starting_structure": "a calculated one from the Open Quantum Materials Database"}, "ground_state": {"method": "r²SCAN", "program": "dft", "energy_above_hull_meV_per_atom": 104, "magnetic_order": "ferrimagnetic"}, "notes_on_the_results": {"notes": ["The mean ε₁ first rises through zero at 0.40 eV, but with an ε₂ of 68 that is too damped to count as a plasmon. The lowest zero that is sharp, or has little loss, is the plasmon at 17.17 eV.", "Up to 8 eV, the mean ε₂ of the transitions between bands has local peaks of 25 at 2.4 eV and 21 at 4.0 eV. It is already over 1 at 0.3 eV, the lowest energy that is looked at, so no onset is given. A clear window, in which it stays under 1 just above the plasmon, is looked for only where the plasmon lies under 5 eV.", "Between 0.5 and 5 eV, a small sphere of it in water absorbs with its most prominent peak at 3.44 eV, where its cross-section for each volume is 24 μm² per μm³ and ε is 1.6 + 13i. By 5 eV that cross-section has risen further, to 46. The sphere's plasmon needs ε₁ near −3.5 and a small ε₂."]}, "run_times": {"this_property": ["r²SCAN single point with independent-particle optics (4 atoms, 15×15×15 k-mesh, 66 bands, k·p interpolation between the k-points, spin-polarised): 89 s on 4 vCPUs (AMD EPYC)."]}}